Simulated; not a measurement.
{"formula": "PdZn", "space_group": "P4/mmm", "property": "Seebeck coefficient against doping and temperature", "of": {"carriers": "electrons"}, "method": {"name": "Boltzmann equation at a constant relaxation time, on HSE06's bands with spin–orbit coupling, as our own script fitted them to its levels and r²SCAN's", "program": "The DFT code and BoltzTraP2 26.3.1", "known_error": "In our tests on five undoped semimetals at 300 K, it had the wrong sign in two, and missed the measured coefficients by 8 to 79 μV/K, while it gave another, Fe₂VAl, a false gap of about 1 eV. In later tests with the DFT code on ScAs and WSi₂, whose bands overlap by over 1 eV, it had the right signs, and missed their small coefficients by up to 7 μV/K. Our only test on a doped crystal whose bands overlap by over 0.1 eV in r²SCAN was Cu₃SbSe₄, which is really a semiconductor, and there it missed measured coefficients by up to 370 μV/K."}, "notes": ["Each mass is that of one parabolic band with as many electrons and the same conductivity or Seebeck coefficient. Those are of the electrons alone, and count the undoped crystal's own among them. The Seebeck mass is null where no such band was found.", "The values without an axis are for grains of all orientations side by side.", "While one sign of carrier conducts, the coefficient depends on how the relaxation time changes with energy, and not on its length. The second set of values has scattering in proportion to the density of states, which in doped crystals missed measurements by more, nearly always falling short, and sometimes had the wrong sign. Among undoped semimetals it had the measured sign in CoSi, NbP, NbAs, TaAs and ScAs, but on r²SCAN's bands not in Fe₂VAl.", "Doping only moves the Fermi level in the static crystal's bands, which is crude at 10²¹ per cm³. Phonon drag and polarons are left out, and whether the crystal can be so doped or so heated isn't calculated."], "caution": "Some of these results are doubtful; see the notes after them.", "structure": {"cell": {"a": 2.885, "c": 3.346}, "sites": [["Pd", "1a", 0, 0, 0], ["Zn", "1d", 0.5, 0.5, 0.5]], "relaxed_in": "r²SCAN", "starting_structure": "a measured one from the Crystallography Open Database"}, "values": {"seebeck_coefficient_microvolt_per_K": null}, "ground_state": {"method": "r²SCAN", "program": "dft", "energy_above_hull_meV_per_atom": 0, "magnetic_order": "none"}, "notes_on_the_results": {"notes": ["The fit to HSE06's levels misses by more than our check allows. The interpolation misses further points by about 46 meV, which is more than our check allows. So the figures are only a guide, and aren't counted as this crystal's values.", "The bands are r²SCAN's, corrected by a fit to HSE06's own levels at 111 k-points. Near the edges the fit misses a point that is left out of it by about 36 meV, on average.", "The bands have an overlap of 6.04 eV, against an overlap of 5.17 eV in r²SCAN with spin–orbit coupling. A narrow gap or an overlap can change much with the method, and these results with it.", "Within 0.3 eV of their bottom, the conduction bands have minima at a point near k = (0.04, 0, 0.5) (one valley). Here k is in the reciprocal axes of the conventional cell. Valleys with a barrier of under 15 meV between them count as one.", "BoltzTraP2 interpolated the bands from 650 k-points that symmetry leaves distinct, and misses further points in and around the overlap by about 46 meV.", "If the real crystal has a gap, even HSE06 may leave it too narrow or closed, since the structure was relaxed without one, which can move the bonds that set it.", "The undoped crystal's own electrons and holes change the coefficient by 10 μV/K or more up to 10²¹ per cm³ at 300 K, up to 10²¹ at 600 K and up to 10²¹ at 900 K, and the second set's often at heavier doping and lower temperature too. Those values hang on the overlap, and on giving electrons and holes the same relaxation time.", "The undoped values hang on the overlap, and the coefficient above all on the assumption that electrons and holes have the same relaxation time.", "The highest power factor is sought among the dopings of 10¹⁷ to 10²¹ per cm³ that give the coefficient the carriers' own sign, and leave the Fermi level within 0.5 eV of the overlap. At 600 and 900 K it is still rising at one of those limits. At 300, 600 and 900 K its coefficient is under 100 μV/K in size, so the carriers' own conduction of heat would leave a poor thermoelectric.", "The remaining notes are on the crystal's structure and ground state.", "Learned potentials relaxed some other structures of this formula and put them higher, and DFT didn't calculate them, so one may still be lower."]}, "run_times": {"this_property": ["r²SCAN+SOC single point with band energies, 6 runs (2 atoms, 1,728 k-points): from 12 s (bands at 32 k-points) to 20 s (bands at 264 k-points) on 4 vCPUs (AMD EPYC), summing to 91 s.", "Gaussian-process model of a hybrid's correction to the bands, 5 runs: 1 to 2 s each on 4 vCPUs (AMD EPYC), summing to 9 s.", "HSE06+SOC single point with band energies, 4 runs (2 atoms, 216 k-points, light settings): from 79 s (bands at 11 k-points) to 3.0 min (bands at 28 k-points) on 16 vCPUs (AMD EPYC), summing to 8.3 min.", "BoltzTraP2, band interpolation and Boltzmann transport (2 atoms, 7 bands, 650 irreducible k-points): 23 s on 4 vCPUs (AMD EPYC).", "BoltzTraP2, band interpolation and search for valleys (2 atoms, 7 bands, 650 irreducible k-points): 11 s on 4 vCPUs (AMD EPYC).", "Together these used 2.4 vCPU-hours."]}}